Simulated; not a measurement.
{"material": "amorphous Zn₃₁Sn₃₀In₂₉Ga₁₀ oxide", "nominal_atomic_percent": {"Ga": 4.01, "In": 11.62, "O": 59.92, "Sn": 12.02, "Zn": 12.42}, "how_its_cells_were_made": "The learned potential PET-MAD-S 1.6 cooled 6 melts of about 100 atoms (starting temperature 3300 to 4000 K) at 73 to 87 K/ps, with its pressure corrected to DFT's, to 45% of their starting temperature, and then to 300 K in a few ps. VASP, in r²SCAN+rVV10 without spin, then relaxed each glass's atoms and volume at 0 K. Springs kept the hot anions from pairing. So fast a quench leaves more disorder than a real glass has, and the composition may really crystallise or unmix.", "cells": 6, "density": {"method": "The volume that VASP's r²SCAN+rVV10 gave after the learned potential's quench.", "known_error": "It was 4% from the measured density (root mean square) in 45 oxide glasses and dense films.", "g_per_cm3": 6.39}, "thermal_conductivity": {"method": "Calculated by the harmonic theory of Allen and Feldman, in r²SCAN+rVV10 without spin, by our plane-wave PAW DFT code. That relaxed each cell's atoms again at its volume, to 0.003 eV/Å, and found its force constants by perturbation theory, at 500 eV and Γ. They were interpolated to 4×4×4 wavevectors, with the long-ranged forces of the Born charges. A mode's diffusivity sums its couplings to the others by the heat flux, and we gave that sum's delta function a Gaussian's standard deviation of 0.98 to 1.1 meV, which is four spacings of the lower half of the modes. The modes have Bose–Einstein statistics, and the structure is frozen at every temperature. Anharmonicity, the long free paths of sound waves, any electrons' heat and a film's interfaces are left out.", "known_error": "It usually reads low, and it failed its check on films. For about 55 bulk oxide glasses at room temperature, it gave a median 0.8 of the measured value, and 0.65 to 1.1 for eight in ten. About a quarter of those were measured as diffusivities, which we multiplied by our own heat capacities. For 19 oxide and nitride films the median was 0.8 too, but that range was 0.5 to 1.6, and it predicted the changes between one laboratory's films no better than assuming none. In–Zn and In–Ga–Zn oxides read 0.45 to 0.75, and no oxide of Hf or Zr could be checked. Other temperatures are nearly unchecked, and the cold values can be much lower still, as Si₃N₄'s was at 100 K.", "numerical_tests": "In tests on three to fourteen oxide cells each, other k-points, a higher cutoff or HSE06 moved the value at 300 K by under 2%. Twice the atoms moved Al₂O₃'s by 2%, and SiO₂'s by −1 ± 8%. VASP's force constants, with our own sum, agreed within 3% in two cells.", "cautions": ["Some of these results are doubtful; see the notes after them."], "at_300_k_w_per_m_k": 0.82, "its_standard_error_over_the_cells": 0.01, "by_cell_at_300_k_w_per_m_k": {"1": 0.803, "2": 0.802, "3": 0.828, "4": 0.871, "5": 0.773, "6": 0.842}, "thermal_diffusivity_at_300_k_mm2_per_s": 0.318, "by_temperature_w_per_m_k": {"100 K": 0.457, "150 K": 0.603, "200 K": 0.703, "250 K": 0.772, "300 K": 0.82, "400 K": 0.877, "500 K": 0.909, "600 K": 0.927}, "notes_on_the_results": {"cautions": ["In cell 4, the Bragg reflections are near or over our limit for a glass, so there may be some crystalline order."]}}, "minimum_thermal_conductivity": {"method": "Cahill and Pohl's formula, for comparison, with the speeds of sound from Voigt's averages of VASP's r²SCAN+rVV10 elastic constants. For those a learned potential proposed how the ions follow a strain.", "known_error": "For about 75 oxides and nitrides, the value at 300 K was a median 1.0 times the measured one, and 0.7 to 1.6 for eight in ten. Such cells' Young's moduli average about a fifth under the measured ones, so the speeds are probably a tenth low.", "longitudinal_and_transverse_speeds_km_per_s": [5.19, 2.55], "at_300_k_w_per_m_k": 0.94, "at_high_temperature_w_per_m_k": 1.1}, "thermodynamics": {"method": "Our harmonic sums over the same r²SCAN+rVV10 modes of our DFT code, at constant volume.", "known_error": "They weren't checked against measurements. They leave out anharmonicity, expansion, the glass transition and the configurational entropy.", "heat_capacity_j_per_g_k": {"100 K": 0.179, "150 K": 0.262, "200 K": 0.325, "250 K": 0.371, "300 K": 0.404, "400 K": 0.446, "500 K": 0.469, "600 K": 0.483}, "vibrational_entropy_at_300_k_j_per_k_and_mole_of_atoms": 21.4, "zero_point_energy_mev_per_atom": 63.3}, "vibrations": {"method": "Our sums over the same harmonic r²SCAN+rVV10 modes and Allen–Feldman diffusivities of our DFT code, with the cells pooled. A participation ratio is 1 where all atoms share a mode's energy equally.", "known_error": "They weren't checked against measurements. In four cells of various glasses, VASP's wavenumbers agreed within about 5 cm⁻¹ (root mean square). So small a cell describes the lowest band poorly, and overstates a localised mode's participation ratio.", "columns": ["per cent of the modes", "their mean diffusivity in mm²/s", "per cent of the conductivity at 300 K", "their mean participation ratio at Γ", "per cent of the infrared intensity at Γ, by the Born charges of every cell"], "by_wavenumber_per_cm": {"0 to 50": [1.7, 0.923, 6.2, 0.19, 0.2], "50 to 100": [8.9, 0.476, 16.9, 0.27, 1.1], "100 to 150": [11.8, 0.403, 18.7, 0.32, 2.2], "150 to 200": [9.9, 0.378, 14.3, 0.37, 4.2], "200 to 250": [9.1, 0.303, 10.1, 0.39, 5.9], "250 to 300": [7.8, 0.213, 5.8, 0.37, 6.5], "300 to 350": [6.4, 0.206, 4.4, 0.3, 11.5], "350 to 400": [6.0, 0.234, 4.4, 0.27, 14.3], "400 to 450": [6.2, 0.258, 4.6, 0.26, 14.5], "450 to 500": [6.6, 0.265, 4.6, 0.27, 12.0], "500 to 550": [6.2, 0.246, 3.7, 0.26, 9.6], "550 to 600": [5.7, 0.218, 2.7, 0.22, 5.7], "600 to 650": [5.3, 0.194, 2.1, 0.19, 5.1], "650 to 700": [4.6, 0.141, 1.2, 0.14, 3.6], "700 to 750": [2.7, 0.067, 0.3, 0.06, 2.3], "750 to 800": [1.1, 0.024, 0.0, 0.03, 0.9], "800 to 850": [0.2, 0.019, 0.0, 0.02, 0.2]}}, "dielectric_response": {"method": "Perturbation theory in r²SCAN+rVV10 by our DFT code, on a shifted 2×2×2 mesh, with the ions' part from the harmonic modes at Γ. One soft mode can dominate that part in a cell, so these are medians over every cell.", "known_error": "These weren't themselves checked against measurements. In 356 oxide cells both constants were a median 2% above those of a method in VASP, whose static constant erred by about 25% against measured oxides. That one was 1.6 to 1.8 times too high for five of nine films with much La or Zr, and only 0.4 to 0.6 of the four highest measured constants, those of Nb₂O₅, SrTa₂O₆, LaLuO₃ and a bismuth borate.", "electronic_dielectric_constant": 4.31, "static_dielectric_constant": 14.8, "mean_born_charges_e": {"Ga": 3.02, "In": 3.29, "O": -2.09, "Sn": 3.97, "Zn": 2.19}}, "run_times": ["r²SCAN+rVV10 relaxation, perturbation theory with a field and Allen–Feldman sums in our DFT code, 6 runs (95 to 102 atoms): 651 to 723 s each on 16 vCPUs (AMD EPYC)."]}